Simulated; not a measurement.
{"formula": "Nb7Co6", "space_group": "R-3m", "property": "surface energy and work function", "of": {"face": "(1 0 -1 1)", "terminations": ["Nb, with Co at 0.31 Å beneath it as cut", "Nb, with 2 Co at 0.32 Å beneath it as cut"]}, "method": {"name": "r²SCAN on a slab", "program": "dft", "known_error": "In our r²SCAN tests on four faces of Fe and Ni, work functions were 0.25 to 1.0 eV too low, and Fe's mean surface energy matched measurement; other magnets' are untested."}, "notes": ["The slab was started in the crystal's magnetic order, and no other was tried at the face.", "The surface stress is rough: in our test on one face of a metal, it went from 0.8 to 1.9 N/m with the mesh and the thickness.", "The moments are sizes, for each element's outermost atoms, however deep those lie. Each is within a sphere whose radius is about 0.4 of its atom's shortest bond, so a change in that bond at the face changes the value by that alone.", "The slab's two sides differ, so its energy and stress are their means, and any pair of numbers is in the order of the terminations.", "The slab is bare and stoichiometric. A learned potential (PET-OMat) chose its cut and starting positions, from which r²SCAN relaxed it, with its middle held. A reconstruction may have been missed, and no other thickness was tried.", "The remaining notes are on the crystal's structure and ground state.", "r²SCAN puts the magnetic metals Cr, Fe and Co too low in energy beside many of their compounds, so one that has been made can seem unstable, most of all where that element is among its competing phases.", "r²SCAN can give a metal moments that are too large, or that the real one lacks, and can choose the wrong order."], "caution": "Some of these results are doubtful; see the notes after them.", "values": {"mean_surface_energy_J_per_m2": 2.7, "work_function_eV": [4.27, 4.13], "mean_tensile_surface_stress_averaged_over_directions_N_per_m": 2.4, "outer_atoms_move_out_from_slab_middle_A": [{"Nb": -0.17}, {"Nb": -0.23}], "moment_within_spheres_of_topmost_atoms_μB": [{"Co": 1.4}, {"Co": 1.59}], "their_moment_within_spheres_in_the_crystal_μB": [{"Co": 0.98}, {"Co": 1.16}]}, "structure": {"cell": {"a": 4.969, "c": 26.214}, "sites": [["Nb", "3a", 0, 0, 0], ["Nb", "6c", 0, 0, 0.1654], ["Nb", "6c", 0, 0, 0.3464], ["Nb", "6c", 0, 0, 0.4505], ["Co", "18h", 0.1626, 0.8374, 0.7452]], "relaxed_in": "r²SCAN", "starting_structure": "a calculated one from the Materials Project", "slab": {"atoms": 39, "thickness_A": 12.9, "surface_cell": {"a": 4.88, "b": 9.19, "gamma": 105.4}}}, "ground_state": {"method": "r²SCAN", "program": "dft", "energy_above_hull_meV_per_atom": 41, "magnetic_order": "antiferromagnetic"}, "notes_on_the_results": {"notes": ["The cut breaks 30.0 Nb–Co (2.53 to 3.05 Å), 25.4 Nb–Nb (2.87 to 3.22 Å) and 9.2 Co–Co (2.45 to 2.56 Å) bonds per nm², for the two new faces together.", "Another cut of this face, which the learned potential puts about as low or lower, wasn't calculated to the end or failed a check.", "The remaining notes are on the crystal's structure and ground state.", "In its magnetic order, a distortion strains the crystal by up to 1.7% and shifts atoms by up to 0.01 Å, which is averaged out in the structure that is given."]}, "run_times": {"this_property": ["The learned potential PET-OMat, first guess at the structure, which DFT may not use (13 atoms): 8 s on 4 vCPUs (AMD EPYC).", "The learned potential PET-OMat, screening and relaxations of candidate slabs, 3 runs (at most 96 atoms): from 65 s (1 face) to 2.8 min (13 faces) on 16 vCPUs (Intel Xeon), summing to 5.4 min.", "r²SCAN relaxation in a fixed cell, 2 runs (spin-polarised, cell with vacuum): 5.2 min (26 atoms, 64 k-points, 5 steps) and 36 min (39 atoms, 32 k-points, 10 steps) on 16 vCPUs (AMD EPYC).", "r²SCAN relaxation in a fixed cell (39 atoms, 32 k-points, spin-polarised, cell with vacuum, 7 steps): 3.8 h on 32 vCPUs (Intel Xeon).", "r²SCAN single point, 6 runs (spin-polarised): from 7.7 min (13 atoms, 1,152 k-points) to 67 min (39 atoms, 72 k-points, cell with vacuum) on 16 vCPUs (AMD EPYC), summing to 2.1 h.", "r²SCAN relaxation in a fixed cell, with its SCF unconverged (39 atoms, 32 k-points, spin-polarised, cell with vacuum): 24 min on 16 vCPUs (AMD EPYC).", "r²SCAN relaxation in a fixed cell, unfinished, 2 runs (78 atoms, 16 k-points, spin-polarised, cell with vacuum): 5.0 to 6.6 h each on 16 vCPUs (AMD EPYC).", "Together these used 357 vCPU-hours.", "These runs were for 5 cuts of its faces together."]}}